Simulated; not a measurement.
{"step": "Ru(cymene)(tmm)* → Ru(cymene)* + tmm*", "covered_by": "H*, 16 in the cell, or 10.1 a nm²", "abbreviations": {"tmm": "trimethylenemethane, C4H6", "cymene": "p-cymene, C10H14"}, "face": "Ru(0001)", "about": "Part of a network of reactions for the thermal atomic layer deposition of Ru on itself. The slab was cut from the crystal at rev-vdW-DF2's lattice (a = 2.711, c = 4.276 Å), and is 6.4 Å thick, with its lowest 50% of atoms held. In rev-vdW-DF2's tests of this slab with Cl, CO and an adatom, a finer k-mesh than the energies' moved an energy of adsorption by up to 0.01 eV (0.5%), a wider cell (where the site was the same) by 0.01 eV (0.6%), and more held layers by 0.07 eV (3.3%), where the percentages are of those energies' mean size.", "method": "Plane-wave PAW DFT in our DFT code. rev-vdW-DF2 made the structures and vibrations, from starts that learned potentials proposed, and r²SCAN+rVV10, optB88-vdW and RPBE are single points on those structures. optB88-vdW is close kin to rev-vdW-DF2, so their agreement shows little. RPBE has no dispersion, so it binds large fragments too weakly, to the slab and to each other. A star marks what is adsorbed. Energies are electronic, with no zero-point energy unless they say so. PET-MAD ran with D3 dispersion. The slab is Ru100, with its lowest 50 atoms held, in a cell of 1.59 nm² by 27.5 Å, with a dipole correction. Its k-mesh is 2×2 shifted for structures and 3×3 shifted for energies, which are extrapolated from a Gaussian smearing of 0.2 eV. Each energy had a search for lower electronic states. rev-vdW-DF2's also tested for a magnet, and the other methods have spin only where it found one. In a bond or a structure the slab's atoms are marked (s) and the layer's (l), and z is from the slab's highest atom under the layer alone. Atoms count as bonded within 1.22 times the sum of their covalent radii plus 0.1 Å, and hollows of different stacking aren't told apart. Wavenumbers are with the slab held still, so by the reduced mass the stretch of a bond to one of its atoms is too low, by up to about half where that atom is much the lighter. The layer is held still too, so the stretch of a heavy atom's bond to one of its light atoms can be several times too low. The layer's copies are spectators, and whatever the equation names is added to them. Every structure has that same count, which stay whole on the slab but are arranged anew, and its energy is taken against the layer alone, as its own search arranged it, which needn't be the lowest way. What is added can squeeze the spectators into the rest of a small cell, which can cost more than on a wide face at this coverage. Only a metal atom that is added, bare or in a complex, may bond to spectators, and not if one of its ligands is their like. Any other bond to one counts as another species, and so as another step. Whether such a layer would form, or last at a process's temperature, isn't tested here. Each reactant and product is at its lowest found, in a cell of its own with the whole layer. But Ru(cymene)(tmm)* was sought by landing the free molecule, so a lower form may lie behind a barrier. A path may pass through such a form, and the values still count from the given one.", "the_layer_alone_in_rev-vdW-DF2": {"copies_by_their_bonds": {"H to 3 Ru": 16}}, "search": "The learned potential PET-MAD began 32 scans, tried tops in 64 further arrangements of the spectators, and refined the lowest. DFT tried 2 of its lowest paths, and a lower one may exist. Moves between sites, of the spectators too, are taken to be faster than the step.", "known_errors": ["Against 15 barriers of small molecules on Ru, Rh, Ir and NiAl, derived from measurements (three are those of functionals that match molecular beams, one of them RPBE), the mean absolute error was 0.41 eV (46% of the mean size) in rev-vdW-DF2, 0.50 (55%) in r²SCAN+rVV10, 0.35 (39%) in optB88-vdW and 0.16 (18%) in RPBE. On average rev-vdW-DF2 put the 7 from the gas 0.56 eV (77%) too low, the 5 splittings on the surface 0.29 eV (31%) too low and the 3 recombinations 0.28 eV (22%) too high. In rev-vdW-DF2, 29 differences between them of over 0.2 eV (0.87 on average) were 58% off, and 86% had the right sign. So rev-vdW-DF2 missed our pass mark (0.2 eV and 25%, with differences under 50% off and 85% right in sign). RPBE met it. Trends between faces are barely tested. No measured case had a halogen, a precursor or a large ligand, or was on Mo or a silicide.", "In all 26 whole reactions that were checked against tabulated enthalpies (of metal halides, carbonyls and RuO₄), all four methods put the way from the gaseous precursor to the film too far uphill, by a mean 1.6 to 1.9 eV a molecule (47% to 57% of the mean size). Their spread doesn't show this error, and how it's shared among the steps is unknown.", "That check is of clean faces. Among spectators only two values were checked, water's binding among O on Ru and CO's barrier to burning among O on Rh (with 0.44 of a layer, against the measured 0.5), and the mean absolute error was 0.18 eV (20% of the mean size) in rev-vdW-DF2, 0.33 (37%) in r²SCAN+rVV10, 0.18 (21%) in optB88-vdW and 0.27 (30%) in RPBE. These are too few for a pass.", "A lower arrangement may exist. A fragment that is no step's reactant has seldom had such a start.", "Of 161 random states and tops on covered faces, a search twice as long from another seed found one lower by over 0.1 eV for 29 (18%), by 1.12 eV at most, and only a higher one for 25. It found one for 1 of the 2 that had none.", "In 14 random cases with no spin in the narrower cells, VASP's r²SCAN+rVV10 gave the saddles' heights over their two ends within 0.008 eV of this program's on average (1.0% of their mean size), and 0.04 eV at worst."], "outcome": "On the lowest proposed path DFT couldn't converge this step's saddle, so the barrier is only an estimate, which may be too high or too low. The top is no stationary point: DFT relaxed it with its reacting coordinates held where PET-MAD's path was highest, and with springs on any other bond within the adsorbate that was about to part. ", "in_rev-vdW-DF2": {"apart": {"Ru(cymene)(tmm)*": "C to 1 Ru (×3); H to 1 Ru"}, "at_the_top": {"bonds_to_the_slab_Å": {"C5–Ru(s)": [2.53], "C6–Ru(s)": [2.37], "C9–Ru(s)": [2.42]}, "own_bonds_Å": {"Ru1–C2": 2.19, "Ru1–C5": 2.03, "C2–C5": 1.47, "Ru1–C6": 2.22, "C5–C6": 1.48, "Ru1–C9": 2.23, "C5–C9": 1.47, "Ru1–C16": 2.23, "C12–C16": 1.5, "Ru1–C17": 2.19, "C16–C17": 1.43, "Ru1–C19": 2.22, "C17–C19": 1.43, "Ru1–C21": 2.22, "C19–C21": 1.43, "C21–C22": 1.52, "C22–C24": 1.54, "C22–C28": 1.53, "Ru1–C32": 2.23, "C21–C32": 1.43, "Ru1–C34": 2.2, "C16–C34": 1.43, "C32–C34": 1.42}, "bader_charge_e": 0.16, "bader_charges_e": {"Ru1": 0.71, "C2": -0.23, "C5": -0.16, "C6": -0.26, "C9": -0.25, "C12": 0.04, "C16": -0.06, "C17": -0.08, "C19": -0.1, "C21": -0.06, "C22": 0.08, "C24": 0.03, "C28": 0.03, "C32": -0.1, "C34": -0.08}, "work_function_eV": {"the_layer_alone": 5.28, "with_it": 3.49}, "wavenumbers_cm-1": "25 32 36 48 64 64 77 87 111 138 152 171 176 220 231 243 262 297 306 316 334 352 368 376 388 393 416 437 441 504 547 613 622 654 680 731 746 767 787 791 794 802 823 837 844 875 904 907 913 914 944 951 954 968 988 1021 1041 1075 1098 1127 1140 1189 1201 1229 1237 1260 1282 1309 1348 1359 1371 1373 1376 1385 1394 1417 1431 1434 1435 1441 1451 1454 1462 1468 1510 2918 2935 2937 2948 2996 3005 3007 3010 3018 3018 3025 3025 3035 3076 3080 3093 3117 3123 3129 3141", "to_the_nearest_spectators_Å": ["C2–H(l) 2.61", "H7–H(l) 2.62", "H10–H(l) 2.63"]}}, "notes": ["The clean face's top is no saddle.", "The two faces' tops are bound in unlike ways, so their difference includes a change of path.", "Where a top lies below the reactants or the products, the barrier is only the rise to the higher of those.", "In RPBE the reactant lies above the free molecule at this structure, so barriers and rates from that state mean little there."], "doubts": ["The barrier to getting through the layer from the gas has no estimate here, and may be what limits this step."], "run_times": ["a search for a fragment's layers with the learned potential PET-MAD (138 atoms): 2,236 s on 16 vCPUs (AMD EPYC).", "anneals by molecular dynamics, and relaxations with a learned potential, and not DFT (116 atoms): 110 s on one shared H100.", "relaxations with a learned potential, and not DFT (116 atoms): 1 s on one shared H100.", "rev-vdW-DF2 relaxation of a slab in our DFT code, 5 runs (116 atoms): 65 to 180 s each on 16 vCPUs (AMD EPYC, Intel Xeon).", "rev-vdW-DF2 single point on a slab in our DFT code, with a search for lower electronic states, 4 runs (116 to 151 atoms): 39 to 924 s each on 16 vCPUs (AMD EPYC).", "a search for a fragment's poses with the learned potential PET-MAD (135 atoms): 1,266 s on 16 vCPUs (AMD EPYC).", "a search for a step's saddles with the learned potential PET-MAD, 2 runs (135 to 151 atoms): 4,901 to 7,421 s each on 16 vCPUs (AMD EPYC).", "a search for a fragment's poses among spectators with the learned potential PET-MAD (151 atoms): 578 s on 16 vCPUs (AMD EPYC).", "rev-vdW-DF2 search for a saddle and its ends in our DFT code, with the learned potential PET-MAD choosing the steps (151 atoms): 8,101 s on 16 vCPUs (AMD EPYC).", "r²SCAN+rVV10 single point on a slab in our DFT code, with a search for lower electronic states, 2 runs (116 to 151 atoms): 326 to 888 s each on 16 vCPUs (AMD EPYC, Intel Xeon).", "optB88-vdW single point on a slab in our DFT code, with a search for lower electronic states, 2 runs (116 to 151 atoms): 128 to 373 s each on 16 vCPUs (AMD EPYC, Intel Xeon).", "RPBE single point on a slab in our DFT code, with a search for lower electronic states, 2 runs (116 to 151 atoms): 71 to 210 s each on 16 vCPUs (AMD EPYC, Intel Xeon).", "rev-vdW-DF2 force constants of an adsorbate by finite differences in our DFT code, 6 runs (151 atoms): 1,449 to 3,724 s each on 16 vCPUs (AMD EPYC, Intel Xeon)."]}